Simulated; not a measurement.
{"material": "amorphous SiO₂/largely crystalline HfO₂ with an oxide layer of 50% Bi and 50% Sc, at 3.6×10¹⁴ cations/cm²", "family": "thinner and thicker dipole layers between amorphous silica and largely crystalline hafnia", "design": {"dopant": "Sc", "codopant": "Bi", "share": 50, "cations": 4}, "added_cations_1e14_per_cm2": {"Bi": 1.81, "Sc": 1.81}, "method": "Learned potentials made this structure. NEP89 quenched the two films, and PET-MAD relaxed them, and then, with every mass set to 25 u, melted the middle of the stack at 5000 K, held it at 3200 K for 4.5 ps, cooled it to 1400 K in 9 ps and then to 100 K, and relaxed it. r²SCAN at 500 eV (PAW, Γ point, dipole correction) then relaxed it for up to 12 steps, towards 0.12 eV/Å. Atoms tagged 0 stayed where the potentials put them, and those tagged 2 moved as one body. The undoped stacks' and crystalline oxides' values were calculated beforehand in the DFT code, with the same PAW files. A threshold shift is the vacuum step of a blank, which is the same stack with a layer of HfO₂, less this stack's. The blank's layer has as many cations as this one. What HSE06 adds to the blank is taken from a blank with eight. No cell was tested for whether bonds still join the silica to the hafnia.", "check_against_measurements": "At this dose the method failed its check. With La, Al and Y, mean shifts from the blank were 0.165 V off, where predicting no shift gives 0.166, though the three came out in the measured order. From the stack with no layer, which wasn't the check's zero, they were 0.05 V off. The measured values were interpolated or scaled from other doses, and the other elements and quantities are unchecked at this one. No measured shift was compared for Bi. Measured with Sc alone, in other stacks: −0.05 V for a whole film of its oxide, with fixed charge taken out (Adachi et al., ECS Transactions 11(4), 157, 2007).", "limits": "There is no silicon channel, gate metal or fixed charge, and the layer was put at the interface by hand. The potentials have no explicit long-range electrostatics. PET-MAD's energies favour large dipoles more than r²SCAN's do, so it probably exaggerates differences between layers. The slab's free faces can set its gap. The melt's height is fixed by an assumed volume for each oxide, which the added thickness mostly repeats.", "note": "This is one small glass. Its step scatters from glass to glass by 0.6 to 1.2 V, depending on the layer, so only the mean of many is a prediction. A state's shares are as the DFT code divides it among the atoms, and another division would give other shares.", "zero_of_the_shifts": "The blank only adds HfO₂ to HfO₂, which should shift nothing, yet its vacuum step lies 0.21 ± 0.05 V from that of the stack with no layer, for an unknown cause. So the zero of these shifts is unsure by about that much, and those from the blank were mostly more negative than the measured ones.", "threshold_shift_of_all_cells_V": {"mean": -0.332, "standard_error": 0.062, "cells": 126, "mean_from_the_stack_with_no_layer": -0.119}, "r2SCAN": {"vacuum_step_hafnia_less_silica_eV": -2.345, "slab_gap_eV": 3.878, "highest_filled_state_shares": {"Si": 0.03, "O": 0.94, "Hf": 0.01, "Sc": 0.01, "Bi": 0.0}, "lowest_empty_state_shares": {"Si": 0.0, "O": 0.4, "Hf": 0.47, "Sc": 0.0, "Bi": 0.13}, "threshold_shift_V": 0.813, "largest_force_left_eV_per_angstrom": 0.095, "dopants": {"Bi": {"effective_coordination_number": 3.03, "oxygen_bond_angstrom": 2.118, "share_of_its_oxygens_on_Si": 0.71, "share_of_its_oxygens_on_Hf": 0.57}, "Sc": {"effective_coordination_number": 4.59, "oxygen_bond_angstrom": 2.048, "share_of_its_oxygens_on_Si": 0.73, "share_of_its_oxygens_on_Hf": 0.55}}, "Si_O_Si_bridges": 42, "oxygens_on_one_Si": 12, "O_O_bonds": 0}, "structure_from_the_learned_potentials": {"cell_angstrom": [10.5, 10.5, 28.0], "elements": "Si O O Si O O O O O O O O O O Si O O O O Si O Si O Si O O O Si O O Si O Si Si O O O O O Si O O Si Si Si Si Si O O O O O O Si Si O O O Si Si Si Si O O O O O O Si Si O O O O Hf O O Hf Hf O O Hf O O O O O Hf Hf O O Hf Hf O O Hf O O O O O Hf O O O Hf Hf Hf O O Hf O O O Hf O O O O O O O O Hf O Hf Hf Hf Hf O O O O O O O O Hf Hf Hf Hf O O O O O O Sc O Bi Bi Sc O O", "tags": "1001111100110100100000001010110110011001000101000001100100111100111110012212212222211111122211212111212122211212122211221122112121112212122211111111111111", "positions_angstrom": [[5.304, 5.153, 10.084], [6.033, 1.217, 6.517], [3.886, 8.082, 8.833], [4.783, 3.743, 13.925], [1.774, 2.038, 14.006], [0.321, 6.574, 11.983], [0.043, 0.561, 9.714], [6.616, 4.332, 10.515], [4.447, 2.524, 8.243], [1.002, 2.716, 5.48], [3.841, 3.289, 12.674], [7.988, 2.322, 11.646], [8.086, 0.843, 8.202], [1.594, 7.83, 10.031], [3.244, 1.565, 8.773], [6.092, 9.52, 8.049], [4.31, 2.814, 15.161], [9.304, 9.105, 8.251], [6.905, 5.936, 6.245], [1.547, 9.244, 6.084], [5.449, 5.414, 8.496], [9.769, 4.477, 8.712], [0.288, 3.91, 7.612], [2.596, 6.413, 6.207], [6.482, 10.472, 12.912], [10.462, 9.365, 5.804], [8.644, 10.158, 10.726], [6.982, 0.121, 7.219], [4.59, 5.321, 14.281], [4.096, 4.105, 10.294], [2.14, 1.703, 6.095], [8.835, 4.836, 11.71], [2.231, 8.099, 14.303], [4.805, 9.402, 9.02], [7.857, 9.764, 6.151], [8.836, 3.383, 9.461], [2.47, 7.876, 12.623], [8.753, 5.523, 8.022], [1.642, 5.239, 5.609], [4.029, 2.752, 11.156], [5.622, 3.816, 6.344], [9.032, 7.354, 6.188], [8.516, 5.862, 6.458], [10.16, 0.121, 11.279], [4.952, 2.414, 6.693], [0.456, 2.53, 13.313], [9.152, 8.893, 6.616], [4.192, 6.049, 6.187], [2.104, 0.169, 5.543], [2.278, 7.878, 5.502], [9.487, 4.816, 5.597], [2.871, 1.928, 10.317], [0.402, 9.286, 11.839], [5.515, 5.344, 6.86], [2.284, 7.912, 8.584], [5.242, 9.607, 10.597], [2.138, 6.531, 7.762], [2.01, 1.713, 7.731], [9.094, 10.456, 9.153], [1.183, 7.889, 11.583], [10.425, 5.074, 11.514], [8.026, 3.705, 10.844], [3.814, 0.082, 8.611], [1.738, 9.137, 7.687], [0.216, 5.064, 9.91], [10.3, 1.273, 12.414], [5.061, 6.381, 11.082], [5.29, 1.701, 11.194], [5.196, 0.188, 11.843], [0.465, 4.179, 6.022], [3.65, 2.209, 5.745], [3.87, 0.125, 12.726], [7.118, 10.029, 22.454], [1.87, 3.018, 22.471], [7.165, 8.114, 18.369], [1.87, 10.022, 22.459], [4.313, 6.515, 22.52], [1.826, 8.383, 18.398], [5.742, 3.018, 20.98], [9.557, 3.022, 22.517], [7.117, 3.025, 22.447], [0.497, 10.023, 20.987], [9.559, 6.525, 22.511], [0.62, 2.985, 18.696], [8.36, 6.62, 17.948], [8.388, 9.781, 18.347], [3.193, 3.007, 18.458], [4.702, 2.917, 17.123], [7.156, 4.918, 18.288], [1.87, 6.525, 22.47], [4.313, 3.013, 22.515], [0.499, 3.024, 20.996], [1.849, 4.685, 18.332], [0.663, 1.161, 16.72], [9.882, 4.773, 20.702], [4.539, 9.9, 17.225], [1.906, 8.27, 20.508], [3.5, 8.006, 17.302], [5.904, 9.943, 18.832], [0.606, 10.087, 18.812], [7.154, 8.272, 20.502], [6.608, 9.236, 14.662], [9.881, 8.274, 20.696], [0.594, 4.77, 16.694], [1.909, 4.775, 20.514], [8.412, 8.273, 22.084], [3.162, 1.265, 22.093], [7.238, 1.101, 18.399], [1.113, 6.51, 18.881], [7.156, 4.78, 20.498], [1.993, 1.238, 18.308], [4.313, 10.015, 22.518], [8.53, 3.998, 17.261], [9.559, 10.023, 22.51], [8.409, 1.273, 22.081], [7.153, 1.274, 20.496], [9.851, 2.875, 14.536], [5.907, 6.558, 18.891], [9.881, 1.276, 20.697], [4.626, 1.266, 20.696], [6.35, 3.5, 13.628], [3.706, 7.546, 14.731], [4.631, 4.769, 20.705], [3.162, 8.265, 22.093], [6.196, 3.018, 18.809], [4.552, 6.469, 16.25], [8.409, 4.773, 22.085], [9.776, 10.124, 16.917], [5.743, 10.019, 20.985], [3.356, 1.084, 16.766], [3.097, 10.041, 18.695], [8.704, 1.45, 17.107], [1.906, 1.278, 20.508], [4.63, 8.267, 20.702], [4.906, 10.084, 15.231], [7.119, 6.524, 22.464], [8.472, 9.544, 15.467], [0.5, 6.524, 20.993], [5.748, 6.519, 20.99], [3.165, 4.766, 22.098], [10.056, 2.957, 16.619], [6.054, 8.198, 16.631], [0.282, 8.295, 17.005], [5.785, 4.766, 16.809], [5.859, 1.23, 17.027], [0.638, 3.866, 12.359], [1.108, 7.022, 14.706], [4.667, 6.894, 12.916], [3.277, 5.276, 17.102], [10.033, 6.559, 15.973], [7.654, 1.903, 13.598], [3.151, 0.722, 14.5], [6.287, 7.605, 13.744], [1.986, 9.594, 14.784]]}, "structure_after_r2SCAN": {"cell_angstrom": [10.5, 10.5, 28.0], "elements": "Si O O Si O O O O O O O O O O Si O O O O Si O Si O Si O O O Si O O Si O Si Si O O O O O Si O O Si Si Si Si Si O O O O O O Si Si O O O Si Si Si Si O O O O O O Si Si O O O O Hf O O Hf Hf O O Hf O O O O O Hf Hf O O Hf Hf O O Hf O O O O O Hf O O O Hf Hf Hf O O Hf O O O Hf O O O O O O O O Hf O Hf Hf Hf Hf O O O O O O O O Hf Hf Hf Hf O O O O O O Sc O Bi Bi Sc O O", "tags": "1001111100110100100000001010110110011001000101000001100100111100111110012212212222211111122211212111212122211212122211221122112121112212122211111111111111", "positions_angstrom": [[5.25, 5.132, 10.056], [6.033, 1.217, 6.517], [3.886, 8.082, 8.833], [4.679, 3.665, 13.848], [1.623, 2.073, 14.043], [0.2, 6.616, 11.955], [0.034, 0.566, 9.684], [6.537, 4.299, 10.532], [4.447, 2.524, 8.243], [1.002, 2.716, 5.48], [3.715, 3.283, 12.601], [7.942, 2.312, 11.61], [8.086, 0.843, 8.202], [1.556, 7.823, 10.01], [3.244, 1.565, 8.773], [6.092, 9.52, 8.049], [4.191, 2.651, 15.004], [9.304, 9.105, 8.251], [6.905, 5.936, 6.245], [1.547, 9.244, 6.084], [5.449, 5.414, 8.496], [9.769, 4.477, 8.712], [0.288, 3.91, 7.612], [2.596, 6.413, 6.207], [6.317, 10.481, 12.872], [10.462, 9.365, 5.804], [8.636, 10.159, 10.71], [6.982, 0.121, 7.219], [4.464, 5.232, 14.233], [4.017, 4.112, 10.242], [2.14, 1.703, 6.095], [8.765, 4.848, 11.676], [2.14, 7.985, 14.258], [4.805, 9.402, 9.02], [7.857, 9.764, 6.151], [8.808, 3.396, 9.45], [2.392, 7.816, 12.581], [8.753, 5.523, 8.022], [1.642, 5.239, 5.609], [3.948, 2.758, 11.097], [5.622, 3.816, 6.344], [9.032, 7.354, 6.188], [8.516, 5.862, 6.458], [10.148, 0.132, 11.239], [4.952, 2.414, 6.693], [0.349, 2.556, 13.264], [9.152, 8.893, 6.616], [4.192, 6.049, 6.187], [2.104, 0.169, 5.543], [2.278, 7.878, 5.502], [9.487, 4.816, 5.597], [2.795, 1.927, 10.289], [0.387, 9.309, 11.827], [5.515, 5.344, 6.86], [2.284, 7.912, 8.584], [5.221, 9.59, 10.59], [2.138, 6.531, 7.762], [2.01, 1.713, 7.731], [9.087, 10.454, 9.137], [1.109, 7.893, 11.54], [10.353, 5.1, 11.494], [7.97, 3.701, 10.816], [3.814, 0.082, 8.611], [1.738, 9.137, 7.687], [0.203, 5.067, 9.911], [10.27, 1.297, 12.349], [4.967, 6.375, 11.013], [5.215, 1.711, 11.139], [5.072, 0.2, 11.778], [0.465, 4.179, 6.022], [3.65, 2.209, 5.745], [3.698, 0.15, 12.586], [6.793, 9.835, 22.223], [1.545, 2.824, 22.24], [6.898, 7.938, 18.151], [1.546, 9.828, 22.228], [3.989, 6.321, 22.289], [1.532, 8.186, 18.178], [5.418, 2.824, 20.749], [9.233, 2.828, 22.286], [6.793, 2.831, 22.216], [0.173, 9.829, 20.756], [9.234, 6.331, 22.28], [0.33, 2.805, 18.478], [8.062, 6.436, 17.694], [8.096, 9.603, 18.136], [2.89, 2.812, 18.315], [4.422, 2.751, 16.983], [6.903, 4.741, 18.1], [1.545, 6.331, 22.239], [3.989, 2.819, 22.284], [0.175, 2.83, 20.765], [1.583, 4.506, 18.121], [0.403, 0.978, 16.52], [9.558, 4.579, 20.471], [4.253, 9.705, 17.012], [1.582, 8.076, 20.276], [3.242, 7.776, 17.19], [5.604, 9.763, 18.616], [0.302, 9.894, 18.6], [6.83, 8.078, 20.271], [6.393, 9.138, 14.501], [9.556, 8.08, 20.465], [0.332, 4.609, 16.496], [1.584, 4.581, 20.283], [8.088, 8.079, 21.853], [2.837, 1.071, 21.862], [6.96, 0.92, 18.169], [0.822, 6.319, 18.663], [6.831, 4.586, 20.267], [1.718, 1.058, 18.1], [3.988, 9.821, 22.287], [8.298, 3.745, 17.226], [9.234, 9.829, 22.279], [8.084, 1.079, 21.85], [6.828, 1.08, 20.265], [9.652, 2.854, 14.405], [5.583, 6.387, 18.632], [9.557, 1.082, 20.466], [4.302, 1.072, 20.465], [6.248, 3.463, 13.553], [3.615, 7.45, 14.677], [4.307, 4.575, 20.474], [2.837, 8.071, 21.862], [5.872, 2.829, 18.612], [4.368, 6.274, 16.177], [8.085, 4.579, 21.854], [9.515, 9.951, 16.728], [5.419, 9.825, 20.754], [3.122, 0.961, 16.602], [2.789, 9.854, 18.461], [8.434, 1.256, 16.873], [1.581, 1.084, 20.277], [4.305, 8.073, 20.471], [4.655, 9.958, 15.051], [6.795, 6.33, 22.233], [8.262, 9.364, 15.267], [0.176, 6.33, 20.762], [5.424, 6.325, 20.759], [2.84, 4.572, 21.867], [9.814, 2.773, 16.482], [5.803, 8.068, 16.429], [-0.016, 8.099, 16.797], [5.59, 4.562, 16.615], [5.604, 1.055, 16.815], [0.571, 3.917, 12.367], [1.078, 6.842, 14.656], [4.505, 6.805, 12.827], [3.077, 5.013, 16.943], [9.85, 6.385, 15.683], [7.537, 1.855, 13.533], [2.974, 0.66, 14.377], [6.149, 7.565, 13.505], [1.849, 9.472, 14.746]]}, "run_times": ["melt and quench of 2 cells with the learned potential PET-MAD, 64 runs (154 atoms): 2,175 to 4,203 s each on 4 vCPUs (AMD EPYC, Intel Xeon).", "r²SCAN relaxation, 128 runs (154 atoms): 75 to 1,168 s each on 16 vCPUs (AMD EPYC, Intel Xeon).", "HSE06 single point, 4 runs (154 atoms): 345 to 671 s each on 16 vCPUs (AMD EPYC, Intel Xeon)."]}